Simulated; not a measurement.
{"formula": "C2H8NNaO6P2", "space_group": "P-1", "property": "effective masses", "method": {"name": "r²SCAN+rVV10 without spin–orbit coupling or phonons, as the bare bands' conductivity masses, averaged over each edge's carriers at 300 K", "program": "The DFT code and BoltzTraP2 26.3.1", "known_error": "We have no test on bands as narrow as its holes', whose masses depend strongly on the functional, and whose real carriers often hop as small polarons, while in our tests the electrons' masses of 12 semiconductors were 8% off HSE06's."}, "notes": ["A carrier's mass is the harmonic mean over directions.", "The distance to the next band is the least at one k-point, among the states within 0.1 eV of the edge.", "Coordinates of k are in the reciprocal axes of the conventional cell.", "The remaining notes are on the crystal's structure and ground state.", "The gap in r²SCAN+rVV10 is typically 20 to 30% too narrow, by our tests."], "values": {"electron_mass_mₑ": 0.81, "electron_masses_by_direction_mₑ": {"at 26° from [101]": 0.71, "at 7° from [110]": 0.76, "at 12° from [1−1−1]": 1.0}, "electron_mass_within_layers_mₑ": 0.78, "electron_density_of_states_mass_mₑ": 0.81, "effective_density_of_conduction_states_at_300_K_per_cm3": 1.8e+19, "conduction_bottom_at": "Γ", "distance_to_the_next_conduction_band_eV": 0.96, "hole_mass_mₑ": 3.3, "hole_masses_by_direction_mₑ": {"at 5° from a": 2.0, "at 16° from [01−1]": 2.9, "at 17° from [111]": 16}, "hole_mass_within_layers_mₑ": 2.5, "hole_density_of_states_mass_mₑ": 4.6, "effective_density_of_valence_states_at_300_K_per_cm3": 2.5e+20, "valence_top_at": "zone-boundary point k = (0, 0, 0.5)", "distance_to_the_next_valence_band_eV": 0.04}, "structure": {"cell": {"a": 5.502, "b": 7.965, "c": 8.99, "alpha": 98.56, "beta": 101.96, "gamma": 101.45}, "sites": [["Na", "2i", 0.0506, 0.3711, 0.3499], ["C", "2i", 0.2536, 0.1966, 0.7687], ["C", "2i", 0.3002, 0.2928, 0.9362], ["P", "2i", 0.3483, 0.9878, 0.7675], ["P", "2i", 0.4044, 0.3437, 0.6532], ["O", "2i", 0.1703, 0.8855, 0.8591], ["O", "2i", 0.2413, 0.4721, 0.6332], ["O", "2i", 0.2728, 0.8823, 0.6045], ["O", "2i", 0.3138, 0.5941, 0.2754], ["O", "2i", 0.3485, 0.2223, 0.4852], ["O", "2i", 0.3742, 0.9749, 0.1481], ["N", "2i", 0.028, 0.844, 0.3009], ["H", "2i", 0.0824, 0.8962, 0.4183], ["H", "2i", 0.0983, 0.7314, 0.289], ["H", "2i", 0.1316, 0.9254, 0.2441], ["H", "2i", 0.23, 0.4118, 0.9389], ["H", "2i", 0.2014, 0.2111, 1.0031], ["H", "2i", 0.2473, 0.9162, 0.9757], ["H", "2i", 0.4998, 0.188, 0.4549], ["H", "2i", 0.5033, 0.328, 0.9927]], "relaxed_in": "r²SCAN+rVV10", "starting_structure": "a measured one from the Crystallography Open Database"}, "ground_state": {"method": "r²SCAN+rVV10", "program": "dft", "energy_above_hull_meV_per_atom": 82, "magnetic_order": "none"}, "run_times": {"this_property": ["r²SCAN+rVV10 single point with band energies, 6 runs (40 atoms, 24 k-points): from 7 s (bands at 1 k-point) to 33 s (bands at 320 k-points) on 16 vCPUs (AMD EPYC), summing to 2.3 min.", "BoltzTraP2, band interpolation and Boltzmann transport (40 atoms, 5 bands, 619 irreducible k-points): 7 s on 4 vCPUs (AMD EPYC).", "Together these used 37 vCPU-minutes."]}}